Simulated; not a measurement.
{"formula": "Be2SnSiP4", "space_group": "I-4", "property": "surface energy and band edges", "of": {"face": "(1 0 1)", "terminations": ["half a plane of Be, with P at 0.48 Å and Sn at 1.18 Å beneath it as cut", "half a plane of Be, with P at 0.73 Å beneath it as cut"]}, "method": {"name": "r²SCAN on a slab, with HSE06 for the band edges that are marked so", "program": "dft", "known_error": "We haven't tested such a face's values against measurement."}, "notes": ["The surface stress is rough: in our test on one face of a metal, it went from 0.8 to 1.9 N/m with the mesh and the thickness.", "The cut leaves half of one plane on each side, and a face that ends in a whole plane can have very different values.", "The cut breaks 9.7 Be–P (2.17 to 2.21 Å) and 3.2 Sn–P (2.49 Å) bonds per nm², for the two new faces together.", "The slab's two sides differ, so its energy and stress are their means, and any pair of numbers is in the order of the terminations.", "The slab is bare and stoichiometric. A learned potential (PET-OMat) chose its cut and starting positions, from which r²SCAN relaxed it, with its middle held. A reconstruction may have been missed.", "The values leave out spin–orbit coupling.", "The remaining notes are on the crystal's structure and ground state.", "The gap in r²SCAN is typically 20 to 30% too narrow, by our tests."], "caution": "Some of these results are doubtful; see the notes after them.", "values": {"mean_surface_energy_J_per_m2": 1.21, "ionisation_energy_eV": null, "electron_affinity_eV": null, "mean_tensile_surface_stress_averaged_over_directions_N_per_m": 1.2, "outer_atoms_move_out_from_slab_middle_A": [{"Be": -1.03}, {"Be": -0.85}]}, "structure": {"cell": {"a": 5.262, "c": 10.539}, "sites": [["Be", "2a", 0, 0, 0], ["Be", "2c", 0, 0.5, 0.25], ["Sn", "2b", 0, 0, 0.5], ["Si", "2d", 0, 0.5, 0.75], ["P", "8g", 0.2187, 0.2283, 0.1327]], "relaxed_in": "r²SCAN", "starting_structure": "a calculated one from the Open Quantum Materials Database", "slab": {"atoms": 80, "thickness_A": 23.5, "surface_cell": {"a": 6.45, "b": 9.85, "gamma": 102.7}}}, "ground_state": {"method": "r²SCAN", "program": "dft", "energy_above_hull_meV_per_atom": 18, "magnetic_order": "none"}, "notes_on_the_results": {"notes": ["Once relaxed, the slab seems to have an electric field inside, which tilts its levels from one face to the other. So its levels are unreliable, and aren't given as values.", "Relaxing forms new P–P bonds of 2.25 Å.", "It moves Be atoms by up to 1.1 Å, so the values are of a face that has rearranged, and may no longer end as it was cut.", "The slab has no gap, because its faces have states of their own or charge passes between them. Moments or a larger reconstruction could open a gap and lower the energy.", "Another cut of this face gives 1.31 J/m², as the mean of its two sides."]}, "run_times": {"this_property": ["The learned potential PET-OMat, first guess at the structure, which DFT may not use (8 atoms): 8 s on 4 vCPUs (Intel Xeon).", "The learned potential PET-OMat, screening and relaxations of candidate slabs, 3 runs (at most 128 atoms): from 71 s (1 face) to 7.4 min (14 faces) on 16 vCPUs, summing to 9.9 min.", "r²SCAN single point, 26 runs: from 10 s (24 atoms, 16 k-points, cell with vacuum) to 4.4 min (80 atoms, 54 k-points, cell with vacuum) on 16 vCPUs (AMD EPYC), summing to 26 min.", "r²SCAN single point, 6 runs: from 9 s (8 atoms, 80 k-points) to 26 s (24 atoms, 9 k-points, cell with vacuum) on 4 vCPUs (AMD EPYC), summing to 89 s.", "r²SCAN relaxation in a fixed cell, 10 runs (cell with vacuum): from 14 s (24 atoms, 9 k-points, 5 steps) to 2.8 min (80 atoms, 24 k-points, 7 steps) on 16 vCPUs (AMD EPYC), summing to 10 min.", "r²SCAN single point with band energies, 2 runs (cell with vacuum): 53 s (40 atoms, 25 k-points, bands at 20 k-points) and 1.9 min (64 atoms, 18 k-points, bands at 22 k-points) on 16 vCPUs (AMD EPYC).", "r²SCAN single point with band energies, 2 runs (8 atoms, bands at 1 k-point): 6 s (4×4×4 k-mesh) and 8 s (5×5×5 k-mesh) on 4 vCPUs (AMD EPYC).", "HSE06 single point with band energies (8 atoms, 5×5×5 k-mesh, bands at 2 k-points): 9 s on 16 vCPUs (AMD EPYC).", "HSE06 single point, 4 runs (cell with vacuum): from 1.8 min (24 atoms, 9 k-points) to 47 min (48 atoms, 12 k-points) on 16 vCPUs (AMD EPYC), summing to 74 min.", "Together these used 33 vCPU-hours.", "These runs were for 5 cuts of its faces together."]}}